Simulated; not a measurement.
{"formula": "SnSb3(PO4)4", "space_group": "Pm", "property": "Mössbauer parameters", "of": {"nucleus": "119Sn"}, "method": {"name": "r²SCAN", "program": "dft", "known_error": "In our tests its isomer shifts missed 27 measured ones by 0.12 mm/s on average, and its splittings were typically a quarter off, and too large for tin(II)."}, "notes": ["The parameters are for atoms at rest. Velocities are for the γ ray of 23.87 keV. The splitting has the sign of eQVzz, for the excited level's tabulated quadrupole moment Q of −132 mb (Stone, IAEA, INDC(NDS)-0833, 2021).", "The hyperfine field rests on the calculated magnetic order, leaves out its orbital and dipolar parts, and isn't given as a value. At Sb in Pd₂MnSb it was 15% too large (Phys. Rev. C 13, OSTI 7362589).", "The isomer shift is against CaSnO₃ or SnO₂, from the density at the nucleus by a straight line that is fitted to the measured shifts of 27 sites. How well it ranks similar crystals hasn't been tested.", "Spin–orbit coupling is left out, which can move the gradients at and beside Sn and Sb. In our tests it moved some heavy elements' by next to nothing, and Bi's in Bi₂Se₃ by over half.", "The gradients are those of the magnetic state, whose order, uneven filling of the orbitals or slight distortion can give a site a gradient or an asymmetry that the structure's symmetry forbids.", "The remaining notes are on the crystal's structure and ground state.", "r²SCAN can choose the wrong magnetic order, or give one to a crystal that really has none."], "caution": "The crystal's structure or ground state is in some doubt; see the notes after the results.", "values": {"sites": {"Sn": {"isomer_shift_mm_per_s": 1.67, "quadrupole_splitting_mm_per_s": 0.92, "Vzz_1e21_V_per_m2": -10.8, "asymmetry": 0.36, "Vzz_axis": "at 31° to its shortest bond (to O)", "contact_hyperfine_field_T": null}}}, "structure": {"cell": {"a": 5.173, "b": 6.716, "c": 9.555, "beta": 89.17}, "sites": [["Sn", "1a", 0.1983, 0, -0.0249], ["Sb", "1a", 0.0121, 0, 0.4665], ["Sb", "1b", 0.6971, 0.5, 0.1516], ["Sb", "1b", 0.4996, 0.5, 0.6473], ["P", "1a", 0.6606, 0, 0.1959], ["P", "1a", 0.5392, 0, 0.6928], ["P", "1b", 0.1428, 0.5, 0.9178], ["P", "1b", 0.0432, 0.5, 0.4196], ["O", "1a", 0.3693, 0, 0.1644], ["O", "1a", 0.5357, 0, 0.8537], ["O", "1a", 0.6727, 0, 0.3572], ["O", "1a", 0.8318, 0, 0.6525], ["O", "1b", 0.334, 0.5, 0.4583], ["O", "1b", 0.8511, 0.5, 0.9588], ["O", "1b", 1.0407, 0.5, 0.2571], ["O", "1b", 1.1512, 0.5, 0.7562], ["O", "2c", 0.2791, 0.3168, 0.9772], ["O", "2c", 0.4005, 0.1827, 0.6339], ["O", "2c", 0.801, 0.182, 0.1331], ["O", "2c", 0.9034, 0.317, 0.4778]], "relaxed_in": "r²SCAN", "starting_structure": "a calculated one from the Alexandria database"}, "ground_state": {"method": "r²SCAN", "program": "dft", "energy_above_hull_meV_per_atom": 56, "magnetic_order": "ferromagnetic", "kind_of_order_is_decided_in_this_method": false}, "notes_on_the_results": {"notes": ["At Sn the calculation gives a contact hyperfine field of +592.4 T, counted as positive along the crystal's net spin moment.", "By Löwdin's projections, Sn's valence shell holds 1.25 s and 1.34 p electrons, of which the p orbital along the axis of Vzz holds 0.52 electrons, and the two across it 0.41 each on average. These counts move charge from anions to cations, so they compare only between sites with like neighbours, and to about 0.03 electron. In our tests an imbalance of under 0.2 electron followed the gradient poorly. In a few test crystals an s electron was worth about +3.6 mm/s of shift, and a p electron −0.4.", "The remaining notes are on the crystal's structure and ground state.", "The crystal's relaxation moved far from the starting structure.", "The magnetic order is undecided, since a rougher run with opposed spins, which are slight within the atomic spheres, ended near or below parallel spins and wasn't followed up.", "In r²SCAN, a gap as narrow as this crystal's is often half the real one, or less."]}, "run_times": {"this_property": ["r²SCAN single point with electric field gradients (24 atoms, 120 k-points, spin-polarised): 53 s on 16 vCPUs (AMD EPYC).", "r²SCAN single point (24 atoms, 120 k-points, spin-polarised): 52 s on 16 vCPUs (AMD EPYC).", "Together these used 28 vCPU-minutes."]}}